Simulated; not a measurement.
{"step": "Al(C2H5)Cl2* → Al(C2H5)Cl* + Cl*", "face": "RuAl(110)", "about": "Part of a network of reactions for the thermal atomic layer deposition of RuAl on itself. The slab was cut from the crystal at rev-vdW-DF2's lattice (a = 2.993 Å), and is 6.3 Å thick, with its lowest 50% of atoms held and Al and Ru outermost. In rev-vdW-DF2 its surface energy is 42% above that of the lowest face that was tried, (100), at chemical potentials midway between those of the film's equilibria with its two neighbouring solids. In rev-vdW-DF2's tests of this slab with Cl, CO and an adatom, a finer k-mesh than the energies' moved an energy of adsorption by up to 0.007 eV (0.4%), a wider cell (where the site was the same) by 0.01 eV (0.6%), and more held layers by 0.05 eV (2.7%), where the percentages are of those energies' mean size. The clean slab has no moment in rev-vdW-DF2, but r²SCAN+rVV10 has a magnetic state that is 1 meV an atom lower, which isn't used.", "method": "Plane-wave PAW DFT in our DFT code. rev-vdW-DF2 made the structures and vibrations, from starts that learned potentials proposed, and r²SCAN+rVV10, optB88-vdW and RPBE are single points on those structures. optB88-vdW is close kin to rev-vdW-DF2, so their agreement shows little, and RPBE has no dispersion, so it binds large fragments too weakly. A star marks what is adsorbed. Each fragment is alone in its cell on a clean face, where a film that grows is crowded and rough. Energies are electronic, with no zero-point energy unless they say so. The slab is Al32Ru32, with its lowest 32 atoms held, in a cell of 1.01 nm² by 25 Å, with a dipole correction. Its k-mesh is 2×2 shifted for structures and 3×3 for energies, which are extrapolated from a Gaussian smearing of 0.2 eV. Each energy had a search for lower electronic states. rev-vdW-DF2's also tested for a magnet, and the other methods have spin only where it found one. Wavenumbers are with the slab held still, so by the reduced mass the stretch of a bond to one of its atoms is too low, by up to about half where that atom is much the lighter. Reactants and products are each at their lowest found, and apart, from runs that aren't among those timed here. Free molecules and solids were relaxed in rev-vdW-DF2 too, in cells and meshes of their own, and each method has one cutoff for them and the slab. Atoms count as bonded within 1.22 times the sum of their covalent radii plus 0.1 Å, and hollows of different stacking aren't told apart.", "search": "The learned potential PET-MAD began 18 scans and 40 guesses with the bonds half made, and refined the lowest, which it also tried at 24 other places. Another learned potential climbed from 32 copies of the lowest tops. DFT tried 3 of the lowest paths, and a lower one may exist. Moves between sites and conformers are taken to be faster than the step. One calculator jumped between all these structures, which is the likely cause of any warning on its trajectory's energy.", "known_errors": ["Against 15 barriers of small molecules on Ru, Rh, Ir and NiAl, derived from measurements (three are those of functionals that match molecular beams, one of them RPBE), the mean absolute error was 0.41 eV (46% of the mean size) in rev-vdW-DF2, 0.50 (55%) in r²SCAN+rVV10, 0.35 (39%) in optB88-vdW and 0.16 (18%) in RPBE. On average rev-vdW-DF2 put the 7 from the gas 0.56 eV (77%) too low, the 5 splittings on the surface 0.29 eV (31%) too low and the 3 recombinations 0.28 eV (22%) too high. In rev-vdW-DF2, 29 differences between them of over 0.2 eV (0.87 on average) were 58% off, and 86% had the right sign. So rev-vdW-DF2 missed our pass mark (0.2 eV and 25%, with differences under 50% off and 85% right in sign). RPBE met it. Trends between faces are barely tested. No measured case had a halogen, a precursor or a large ligand, or was on Mo or a silicide.", "In all 26 whole reactions that were checked against tabulated enthalpies (of metal halides, carbonyls and RuO₄), all four methods put the way from the gaseous precursor to the film too far uphill, by a mean 1.6 to 1.9 eV a molecule (47% to 57% of the mean size). Their spread doesn't show this error, and how it's shared among the steps is unknown.", "A random 162 steps were searched again on PET-MAD alone, about three times as hard and from another seed. In rev-vdW-DF2 its top was over 0.1 eV lower (about 14% of a typical barrier) in 24, and that much higher in 11. Only 10 of the lower ones were converged saddles that lead to the products, and those were at most 0.5 eV lower.", "As a test of the program alone, VASP made r²SCAN+rVV10 single points on the same structures for 1099 steps of smaller fragments without spin. Its barriers differed from our DFT code's by a mean 0.004 eV (0.6% of their mean size), and by at most 0.03."], "outcome": "The top is a saddle that was converged on DFT's forces, with a negative curvature along its mode. DFT relaxations from its two sides gave the structures before and after it. Those could stop at 0.05 eV/Å, so either may be a shelf and no true minimum. The saddle's mode hardly changes the reacting Al–Cl distance, so it's mainly another motion, such as a turn, a slide or an approach to the slab.", "top_above_the_reactants_eV": {"rev-vdW-DF2": 0.25, "r²SCAN+rVV10": 0.26, "optB88-vdW": 0.24, "RPBE": 0.19, "range": "0.07 eV, 30% of their mean size (0.02 eV without RPBE)"}, "top_above_the_free_molecule_eV": {"rev-vdW-DF2": -2.12, "r²SCAN+rVV10": -2.43, "optB88-vdW": -2.1, "RPBE": -0.86, "range": "1.57 eV, 84% of their mean size (0.33 eV without RPBE)", "signs": "agree"}, "reaction_energy_eV": {"rev-vdW-DF2": 0.1, "r²SCAN+rVV10": 0.13, "optB88-vdW": 0.16, "RPBE": 0.16, "range": "0.06 eV, 44% of their mean size (0.06 eV without RPBE)", "signs": "agree"}, "rates": {"about": "By transition-state theory, at kT/h over the highest in free energy of the top and the two sides, with no tunnelling, diffusion or count of equivalent paths. Where two fragments meet, a constant is per site, and is to be multiplied by both coverages. The adsorbate's atoms vibrate harmonically on a rigid slab, with imaginary modes and those under 50 cm⁻¹ raised to that, which understates the entropy of what is loosely bound.", "°C": [200, 300, 400], "forward": {"rev-vdW-DF2_zero_point_change_to_the_top_eV": 0.0, "rev-vdW-DF2_prefactor_over_the_top_at_300_°C_per_s": "1.3e+13", "log10_rate_constant_per_s": {"rev-vdW-DF2": [10.4, 10.9, 11.3], "r²SCAN+rVV10": [10.3, 10.8, 11.2], "optB88-vdW": [10.5, 11.0, 11.3], "RPBE": [11.0, 11.4, 11.7], "range": [0.7, 0.6, 0.5], "range_without_RPBE": [0.2, 0.2, 0.1]}}, "backward": {"rev-vdW-DF2_zero_point_change_to_the_top_eV": 0.01, "rev-vdW-DF2_prefactor_over_the_top_at_300_°C_per_s": "9.4e+12", "log10_rate_constant_per_s": {"rev-vdW-DF2": [11.3, 11.6, 11.8], "r²SCAN+rVV10": [11.5, 11.8, 12.0], "optB88-vdW": [12.0, 12.2, 12.3], "RPBE": [12.5, 12.6, 12.7], "range": [1.2, 1.0, 0.9], "range_without_RPBE": [0.7, 0.6, 0.5]}}, "from_the_gas": {"about": "Of an ideal gas that is trapped at every collision, and then either leaves or takes this step, on 15 sites a nm².", "collisions_per_site_and_s_at_10_Pa": [7200.0, 6500.0, 6000.0], "log10_chance_per_collision": {"rev-vdW-DF2": [0.0, 0.0, 0.0], "r²SCAN+rVV10": [0.0, 0.0, 0.0], "optB88-vdW": [0.0, 0.0, 0.0], "RPBE": [0.0, 0.0, 0.0], "range": [0.0, 0.0, 0.0], "range_without_RPBE": [0.0, 0.0, 0.0]}}}, "in_rev-vdW-DF2": {"apart": {"Al(C2H5)Cl2*": "Al to 1 Al and 2 Ru; Cl to 1 Ru (×2)", "Al(C2H5)Cl*": "Al to 1 Al and 2 Ru; Cl to 1 Ru", "Cl*": "Cl to 1 Al and 2 Ru"}, "along_the_path": {"before": {"eV_against_the_top_on_the_structures_mesh": -0.01, "parting_Al1–Cl10_Å": 2.27, "bonded": "Al to 1 Al and 2 Ru; Cl to 1 Ru; Cl to 1 Al"}, "top": {"eV_against_the_top_on_the_structures_mesh": 0.0, "parting_Al1–Cl10_Å": 2.31, "bonded": "Al to 1 Al and 2 Ru; Cl to 1 Ru; Cl to 1 Al"}, "after": {"eV_against_the_top_on_the_structures_mesh": -0.29, "parting_Al1–Cl10_Å": 3.7, "bonded": "Al to 2 Al and 2 Ru; Cl to 1 Ru; Cl to 1 Al and 2 Ru"}}, "at_the_top": {"bonds_to_the_slab_Å": {"Al1–Ru(s)": [2.54, 2.66], "Al1–Al(s)": [2.69], "Cl9–Ru(s)": [2.58], "Cl10–Al(s)": [2.71]}, "own_bonds_Å": {"Al1–C2": 2.0, "C2–C5": 1.53, "Al1–Cl9": 2.22, "Al1–Cl10": 2.31}, "bader_charge_e": -0.06, "bader_charges_e": {"Al1": 2.07, "C2": -0.65, "C5": 0.03, "Cl9": -0.72, "Cl10": -0.78}, "work_function_eV": {"clean": 4.91, "with_it": 4.81}, "d_band_centre_of_the_bonded_atoms_when_clean_eV": -0.83, "largest_move_of_a_slab_atom_Å": 0.17, "wavenumbers_cm-1": "21i 39 51 67 82 102 109 131 155 163 218 279 311 389 523 563 883 929 983 1140 1187 1360 1367 1436 1442 2841 2907 2915 2962 2996", "structure_Å": "Al1 0.00 0.00 2.08; C2 -0.17 -1.76 3.02; H3 -0.94 -1.52 3.78; H4 -0.64 -2.56 2.42; C5 1.13 -2.26 3.66; H6 1.59 -1.50 4.31; H7 0.95 -3.16 4.27; H8 1.88 -2.53 2.90; Cl9 1.72 1.28 2.67; Cl10 -1.82 1.37 2.49; Al(s) -1.18 1.00 -0.12; Ru(s) 1.43 1.08 0.12; Ru(s) -0.39 -1.49 0.06"}}, "notes": ["No barrier was sought between the gas and its adsorbed state."], "run_times": ["a search for a fragment's poses with the learned potential PET-MAD (74 atoms): 470 s on 16 vCPUs (AMD EPYC).", "a search for a step's saddles with the learned potential PET-MAD (74 atoms): 721 s on 16 vCPUs (Intel Xeon).", "rev-vdW-DF2 search for a saddle and its ends in our DFT code, with the learned potential PET-MAD choosing the steps (74 atoms): 1,507 s on 16 vCPUs (AMD EPYC).", "rev-vdW-DF2 relaxation of a slab in our DFT code (64 atoms): 22 s on 16 vCPUs (AMD EPYC).", "rev-vdW-DF2 single point on a slab in our DFT code, with a search for lower electronic states, 3 runs (64 to 74 atoms): 15 to 615 s each on 16 vCPUs (AMD EPYC, Intel Xeon).", "r²SCAN+rVV10 single point on a slab in our DFT code, with a search for lower electronic states, 2 runs (64 to 74 atoms): 140 to 202 s each on 16 vCPUs (Intel Xeon).", "optB88-vdW single point on a slab in our DFT code, with a search for lower electronic states, 2 runs (64 to 74 atoms): 29 to 44 s each on 16 vCPUs (AMD EPYC).", "RPBE single point on a slab in our DFT code, with a search for lower electronic states, 2 runs (64 to 74 atoms): 24 to 56 s each on 16 vCPUs (AMD EPYC, Intel Xeon).", "searches for saddles and their ends with a learned potential, and not DFT (74 atoms): 29 s on one shared H100.", "rev-vdW-DF2 force constants of an adsorbate by finite differences in our DFT code, 2 runs (74 atoms): 360 to 705 s each on 16 vCPUs (AMD EPYC, Intel Xeon)."]}